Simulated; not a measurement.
{"material": "amorphous Si₅₄B₄₀Li₆ oxide", "family": "silicate glasses and oxynitrides", "design": {"base": "Si", "second": "Li", "second_percent": 6, "third": "B", "third_percent": 40, "fourth": null, "fourth_percent": 0, "nitrogen": 0}, "nominal_atomic_percent": {"B": 14.76, "Li": 2.21, "O": 63.1, "Si": 19.93}, "method": "One cell of this glass, which learned potentials quenched from the melt and DFT then relaxed. One cell's values scatter about the glass's. Springs kept the hot anions from pairing. So fast a quench leaves more disorder than a real glass has, and the composition may really crystallise or unmix. VASP then calculated the cells in r²SCAN+rVV10 at one k-point, without spin. A cell counts as relaxed if no force is over 0.15 eV/Å. A learned potential proposes how the ions follow a strain or a field, and directions in which it slides are pinned. That can leave one cell's modulus a fifth too high. The moduli are Voigt's averages, an upper bound. Neighbours are counted within 1.32 times the cation's usual distance to its three nearest anions, and their means are over the cations. The mean bond length averages each kind of bond's median. The formation energy is from the elements' crystals and molecules, whose runs had their own cutoff and k-meshes, with no correction. The electrons' responses are plain r²SCAN's. The spectrum is of independent electrons on a finer mesh, with the empty bands raised by HSE06's shift. Tauc's line is fitted where α is 30,000 to 200,000 per cm, and no gap is given where it ends well below the cells' lowest transitions. The index is at 633 nm, from ε∞ in a finite field, with that spectrum's dispersion.", "check_against_measurements": {"summary": "Against measurements on dense films and bulk glasses of oxides and oxynitrides, this method's mean error, and its root-mean-square error in a change, were: density 1% low and 5% (45 cases); Young's modulus 18% low and 21% (29 cases); index 1% high and 3% (34 cases); dielectric constant κ 3% low and 37% (76 cases); Tauc gap 13% low and 23% (31 cases, and 1 with no value). Over amorphous materials of all sorts, they were 1% high and 2% for 50 bond lengths, and 1% high and 13% for 53 coordination numbers. No formation energy or thermal conductivity was compared.", "properties": {"density": {"bar": "met", "least_change_taken_as_resolved": "12%"}, "Young's modulus": {"bar": "missed, with an error in a change of 21% (23% among films), against a bar of 11% and 64% for predicting no change", "least_change_taken_as_resolved": "26%"}, "refractive index": {"bar": "missed, with an error in a change of 4.1% among films, against a bar of 3.5% and 19% for predicting no change", "least_change_taken_as_resolved": "7%"}, "dielectric constant κ": {"bar": "missed, with an error in a change of 37% (45% among films), against a bar of 15% and 90% for predicting no change", "least_change_taken_as_resolved": "57%"}, "Tauc gap": {"bar": "missed, with an error in a change of 23%, against a bar of 9% and 39% for predicting no change", "least_change_taken_as_resolved": "26%"}, "mean bond length": {"bar": "missed, with an error in a change of 2.7% among films, against a bar of 2% and 22% for predicting no change", "least_change_taken_as_resolved": "4%"}, "mean coordination number": {"bar": "missed, with an error in a change of 13% (15% among films), against a bar of 10% and 69% for predicting no change", "least_change_taken_as_resolved": "17%"}}}, "atoms_in_the_cell": {"B": 14, "Li": 2, "O": 62, "Si": 20}, "density_g_per_cm3": 2.243, "youngs_modulus_gpa": 46.052, "mean_coordination": 3.528, "mean_bond_length_angstrom": 1.55, "formation_energy_ev_per_atom": -2.786, "static_dielectric_constant": 4.026, "refractive_index": 1.503, "tauc_gap_ev": 7.21, "bulk_modulus_gpa": 24.475, "shear_modulus_gpa": 19.409, "electronic_dielectric_constant": 2.233, "hse06_gap_between_levels_at_gamma_ev": 5.429, "failures": [], "structure_from_the_learned_potential": {"cubic_cell_side_angstrom": 10.834, "positions_angstrom": {"B": [[5.905, 6.298, 2.958], [10.543, 4.066, 2.317], [7.908, 0.293, 8.118], [5.497, 4.831, 4.867], [0.269, 2.784, 7.88], [2.685, 3.898, 9.637], [2.366, 6.639, 1.515], [1.888, 10.831, 0.508], [1.5, 4.154, 4.035], [6.38, 10.322, 1.653], [7.475, 2.713, 4.507], [1.647, 4.154, 0.933], [4.716, 7.14, 0.999], [3.388, 10.512, 7.27]], "Li": [[10.512, 1.84, 0.583], [9.889, 10.232, 0.791]], "O": [[8.877, 1.17, 0.935], [0.475, 3.518, 1.291], [2.428, 9.964, 10.367], [5.691, 6.052, 4.288], [7.302, 2.48, 5.85], [1.332, 3.059, 7.054], [6.637, 10.654, 0.366], [5.115, 10.216, 2.117], [2.954, 9.365, 7.852], [2.212, 6.339, 7.025], [4.124, 1.294, 3.648], [1.823, 7.826, 4.933], [6.721, 10.392, 5.065], [6.624, 0.171, 7.693], [4.892, 3.835, 4.118], [9.23, 0.142, 4.217], [5.548, 4.76, 10.099], [0.199, 4.183, 3.58], [8.944, 6.345, 3.886], [3.414, 6.899, 0.669], [3.317, 3.108, 8.71], [2.492, 3.479, 0.092], [0.52, 9.581, 3.498], [0.373, 9.778, 8.501], [9.806, 8.395, 10.809], [9.288, 4.479, 2.023], [8.932, 10.696, 7.301], [7.417, 10.114, 2.541], [9.587, 8.584, 5.139], [6.963, 5.718, 2.306], [8.187, 0.853, 9.306], [5.046, 7.13, 2.324], [10.672, 6.322, 5.885], [1.983, 5.199, 4.748], [4.124, 6.627, 8.727], [3.699, 2.623, 6.005], [8.401, 4.448, 7.267], [10.731, 1.504, 8.079], [5.902, 4.671, 6.162], [8.166, 4.247, 9.86], [5.632, 7.257, 10.829], [7.799, 3.994, 4.149], [2.118, 5.099, 9.335], [3.11, 9.664, 3.566], [6.674, 6.48, 8.486], [10.512, 3.783, 8.595], [7.322, 1.72, 3.608], [4.44, 10.518, 6.405], [0.3, 10.586, 5.986], [2.779, 0.454, 1.487], [8.098, 6.874, 6.315], [8.356, 8.376, 8.489], [1.665, 7.657, 9.246], [6.39, 3.132, 8.251], [0.629, 0.333, 0.491], [2.705, 0.823, 7.592], [9.673, 6.202, 9.032], [1.857, 7.593, 2.332], [6.187, 8.577, 6.905], [6.608, 2.381, 10.801], [2.313, 3.102, 3.76], [1.806, 5.389, 1.511]], "Si": [[3.756, 0.028, 2.672], [9.176, 4.677, 8.678], [10.538, 0.018, 7.483], [6.658, 3.607, 9.786], [8.256, 5.123, 3.092], [7.299, 7.598, 7.495], [9.371, 7.699, 9.529], [9.33, 7.014, 5.296], [6.005, 10.137, 6.479], [2.532, 6.461, 8.585], [2.809, 2.416, 7.323], [1.836, 9.267, 9.052], [1.862, 8.663, 3.549], [10.344, 9.939, 4.713], [6.995, 3.709, 6.878], [5.459, 6.283, 9.532], [1.438, 6.434, 5.642], [3.767, 2.682, 4.383], [7.652, 0.145, 3.88], [7.631, 1.076, 10.834]]}}, "structure_relaxed_by_dft": {"cubic_cell_side_angstrom": 10.836, "positions_angstrom": {"B": [[5.907, 6.32, 2.958], [10.555, 4.09, 2.305], [7.908, 0.291, 8.118], [5.498, 4.841, 4.867], [0.274, 2.792, 7.878], [2.707, 3.905, 9.643], [2.377, 6.648, 1.523], [1.87, 10.826, 0.515], [1.506, 4.159, 4.028], [6.375, 10.311, 1.638], [7.477, 2.71, 4.486], [1.68, 4.154, 0.944], [4.721, 7.161, 0.994], [3.392, 10.521, 7.274]], "Li": [[10.508, 1.843, 0.639], [9.875, 10.231, 0.788]], "O": [[8.857, 1.168, 0.954], [0.489, 3.537, 1.279], [2.419, 9.959, 10.376], [5.691, 6.061, 4.287], [7.305, 2.49, 5.835], [1.344, 3.068, 7.06], [6.649, 10.627, 0.348], [5.102, 10.233, 2.086], [2.948, 9.376, 7.856], [2.214, 6.333, 7.035], [4.126, 1.293, 3.647], [1.827, 7.821, 4.934], [6.72, 10.384, 5.064], [6.624, 0.171, 7.688], [4.904, 3.839, 4.113], [9.22, 0.129, 4.214], [5.542, 4.759, 10.107], [0.202, 4.186, 3.574], [8.948, 6.345, 3.898], [3.415, 6.924, 0.667], [3.339, 3.131, 8.701], [2.529, 3.484, 0.102], [0.525, 9.581, 3.5], [0.376, 9.787, 8.497], [9.792, 8.382, 0.009], [9.305, 4.519, 2.003], [8.933, 10.685, 7.305], [7.399, 10.094, 2.542], [9.602, 8.583, 5.151], [6.968, 5.745, 2.3], [8.192, 0.854, 9.307], [5.039, 7.151, 2.325], [10.681, 6.318, 5.898], [1.99, 5.196, 4.754], [4.122, 6.628, 8.74], [3.703, 2.633, 5.996], [8.409, 4.437, 7.267], [10.725, 1.512, 8.053], [5.908, 4.676, 6.162], [8.156, 4.229, 9.859], [5.642, 7.266, 10.826], [7.804, 3.986, 4.111], [2.119, 5.101, 9.353], [3.121, 9.657, 3.572], [6.672, 6.469, 8.484], [10.52, 3.788, 8.602], [7.302, 1.706, 3.599], [4.44, 10.519, 6.402], [0.299, 10.597, 5.979], [2.751, 0.44, 1.508], [8.111, 6.875, 6.331], [8.351, 8.371, 8.513], [1.659, 7.658, 9.249], [6.382, 3.134, 8.245], [0.611, 0.334, 0.483], [2.719, 0.839, 7.6], [9.655, 6.193, 9.058], [1.849, 7.601, 2.329], [6.19, 8.577, 6.914], [6.586, 2.36, 10.793], [2.324, 3.108, 3.749], [1.846, 5.381, 1.543]], "Si": [[3.752, 0.025, 2.677], [9.175, 4.665, 8.686], [10.539, 0.019, 7.477], [6.643, 3.596, 9.787], [8.26, 5.138, 3.079], [7.299, 7.594, 7.504], [9.353, 7.686, 9.562], [9.339, 7.012, 5.307], [6.002, 10.133, 6.477], [2.53, 6.459, 8.594], [2.825, 2.43, 7.322], [1.831, 9.268, 9.054], [1.867, 8.661, 3.554], [10.347, 9.94, 4.71], [6.997, 3.71, 6.875], [5.462, 6.282, 9.536], [1.445, 6.429, 5.65], [3.779, 2.687, 4.373], [7.643, 0.135, 3.873], [7.625, 1.068, 10.831]]}}, "run_times": ["melt and quench on the learned potential PET-MAD-S 1.6 (with VASP's single points, to correct its pressure), 6 runs (98 to 103 atoms): 3,128 to 3,528 s each on 4 vCPUs (Intel Xeon).", "r²SCAN+rVV10 relaxation in VASP, 6 runs (98 to 103 atoms): 296 to 1,274 s each on 16 vCPUs (AMD EPYC).", "r²SCAN response to a field in VASP, 4 runs (98 to 103 atoms): 672 to 1,428 s each on 16 vCPUs (AMD EPYC, Intel Xeon).", "r²SCAN+rVV10 force constants in VASP, 4 runs (98 to 103 atoms): 378 to 733 s each on 16 vCPUs (AMD EPYC, Intel Xeon).", "r²SCAN+rVV10 elastic constants in VASP, 6 runs (98 to 103 atoms): 547 to 919 s each on 16 vCPUs (AMD EPYC, Intel Xeon).", "HSE06 levels in VASP, 4 runs (98 to 103 atoms): 115 to 235 s each on 16 vCPUs (AMD EPYC, Intel Xeon).", "r²SCAN optical spectrum in VASP, 4 runs (98 to 103 atoms): 503 to 720 s each on 16 vCPUs (AMD EPYC, Intel Xeon).", "r²SCAN response to a field in VASP (again, by damped steps, as the Born charges had missed their sum rule), 3 runs (98 to 103 atoms): 1,131 to 2,804 s each on 16 vCPUs (AMD EPYC)."]}